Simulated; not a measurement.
{"formula": "FrHo5S8", "space_group": "C2/m", "property": "relaxed structure and formation energy", "method": {"name": "r²SCAN+rVV10", "program": "our DFT code", "known_error": "On compounds with a large volume per atom in our tests, it missed measured formation enthalpies by 0.06 eV per atom and volumes by 1.7% on average."}, "notes": ["DFT took every step of the relaxation. No distortion of lower symmetry was looked for, except any that an order of spins or orbitals brings, so the crystal may be unstable against one.", "The values with spin–orbit coupling rest on a further run, with no atom moved. All the others leave it out.", "The hull is built from a list of measured and predicted phases of these elements, in the same method. Most of those were relaxed by a learned potential and then loosely by DFT, which in a few left the potential's cell as it was.", "A label such as Ho1 counts that element's sites, in the structure's order.", "Our list of phases has no other structure of this formula, so none was compared.", "Nearly all the compounds of Fr from which the hull is built are copies of like elements' compounds, so a missing competing phase is likelier than usual.", "Ho is calculated as trivalent, with its 4f electrons held in the core, so their moment and levels are left out. Its PAW file is pslibrary's, regenerated with an added f projector that was set by agreement with VASP.", "Holding 4f in the core leaves false steps in formation energy from one lanthanide to the next. The energy above the hull mostly cancels these steps. A frozen 4f shell overstates the lanthanides' contraction. In our r²SCAN tests against measured cells, insulators' volumes were typically 2% too large with Pr or Nd and 1 to 2% too small with Dy to Tm, against 0.5% too large with Y, La or Lu.", "Francium has no stable isotope, so this crystal is radioactive.", "The gap in r²SCAN+rVV10 is usually too narrow, but the 4f levels that are left out, above all Pr's and Tb's, can really lie inside a wide gap, and make the real one narrower still.", "Its values with spin–orbit coupling are our DFT code's without it, plus the changes that VASP finds in r²SCAN, since our DFT code can't add it with our PAW files that hold 4f electrons in the core."], "structure": {"cell": {"a": 20.131, "b": 3.953, "c": 9.603, "beta": 103.61}, "sites": [["Fr", "2a", 0, 0, 0], ["Ho", "2d", 0, 0.5, 0.5], ["Ho", "4i", 0.157, 0, 0.4514], ["Ho", "4i", 0.2018, 0, 0.841], ["S", "4i", 0.078, 0, 0.6469], ["S", "4i", 0.2717, 0, 0.3534], ["S", "4i", 0.3296, 0, 0.0038], ["S", "4i", 0.4165, 0, 0.6851]], "relaxed_in": "r²SCAN+rVV10", "before_relaxation": {"source": "a guess, made by putting other elements into another crystal's structure, with its cell estimated from like compounds, by learned potentials and a fit to DFT's volumes", "space_group": "C2/m", "cell": {"a": 20.418, "b": 3.999, "c": 9.815, "beta": 104.54}, "sites": [["Fr", "2a", 0, 0, 0], ["Ho", "2d", 0, 0.5, 0.5], ["Ho", "4i", 0.1565, 0, 0.4508], ["Ho", "4i", 0.2033, 0, 0.8389], ["S", "4i", 0.0792, 0, 0.6428], ["S", "4i", 0.2708, 0, 0.3543], ["S", "4i", 0.3291, 0, 0.011], ["S", "4i", 0.418, 0, 0.6842]]}}, "values": {"formation_energy_eV_per_atom": -2.347, "energy_above_hull_meV_per_atom": 1, "band_gap_eV": 2.46, "gap_is_direct": false, "least_direct_gap_eV": 2.61, "density_g_per_cm3": 5.83, "volume_Å3_per_atom": 26.52, "magnetic_order_without_4f_moments": "none", "formation_energy_with_spin_orbit_eV_per_atom": -2.339, "band_gap_with_spin_orbit_eV": 2.41, "least_direct_gap_with_spin_orbit_eV": 2.57, "dimensions_of_bonding": 3, "is_polar": false, "nearest_neighbours_Å": {"Ho–S": 2.63, "Fr–S": 3.67}, "neighbours": {"Fr": "10 S (4 at 3.67, 4 at 3.97 and 2 at 4.06 Å) and 2 Fr at 3.95 Å", "Ho1 and Ho3": "6 S at 2.64 to 2.85 Å [HoS₆ octahedron, angles 80 to 97°]", "Ho2": "6 S at 2.63 to 2.87 Å [HoS₆ octahedron, angles 80 to 105°]", "S1": "4 Ho (2 at 2.71, 1 at 2.73 and 1 at 2.74 Å) and 1 Fr at 4.06 Å", "S2": "5 Ho (1 at 2.69, 2 at 2.85 and 2 at 2.87 Å)", "S3 and S4": "3 Ho at 2.63 to 2.72 Å and 2 Fr at 3.67 to 3.97 Å"}, "shortest_distances_of_other_pairs_Å": {"Ho–Ho": 3.64}, "lowest_mixture_of_other_formulas": [{"formula": "Ho2S3", "space_group": "Pnma", "share_of_atoms": 0.714, "formation_energy_eV_per_atom": -2.435, "structure_is_from": "the Materials Project"}, {"formula": "FrHoS2", "space_group": "P6_3/mmc", "share_of_atoms": 0.286, "formation_energy_eV_per_atom": -2.129, "structure_is_by_analogy": true}], "energy_above_that_mixture_meV_per_atom": 1}, "notes_on_the_results": {"notes": ["Through its 6 S, Ho1 shares edges with 6 Ho, and corners with 4 Ho (Ho–S–Ho 133°). Through its 6 S, Ho2 shares a face with 1 Ho, edges with 6 Ho, and corners with 4 Ho (Ho–S–Ho 122 to 140°). Through its 6 S, Ho3 shares a face with 1 Ho, edges with 4 Ho, and corners with 6 Ho (Ho–S–Ho 122 to 140°). That count leaves out Fr.", "The formation energy is relative to bcc Fr (a calculated form, as the solid has never been made), hcp Ho (taken without spin, though weak 5d moments would lower that metal by about 20 meV per atom in r²SCAN with 4f frozen) and orthorhombic S₈.", "The relaxed crystal is itself among the listed phases, one built by analogy with a form of CsHo₅S₈.", "No moments survive from a start with parallel spins.", "The band gap is indirect, from Γ to the zone-boundary point k = (1, 0, 0). The least direct gap lies at a point near k = (0.23, 0, 0.01). Here k is in the reciprocal axes of the conventional cell.", "In VASP's r²SCAN, the gap with spin–orbit coupling is 2.47 eV, against 2.51 eV without it."]}, "run_times": {"relaxation_and_ground_state": ["Our DFT code, r²SCAN+rVV10 single point (14 atoms, 24 k-points, spin-polarised): 69 s on 4 vCPUs (Intel Xeon).", "Our DFT code, r²SCAN+rVV10 single point (14 atoms, 120 k-points): 26 s on 16 vCPUs (Intel Xeon).", "Our DFT code, r²SCAN+rVV10 relaxation (14 atoms, 24 k-points, 9 steps): 88 s on 16 vCPUs (Intel Xeon).", "Our DFT code, r²SCAN+rVV10 single point with band energies, 2 runs (14 atoms, 24 k-points): 10 s (bands at 27 k-points) and 19 s (bands at 76 k-points) on 16 vCPUs (Intel Xeon).", "Our DFT code, r²SCAN+rVV10 single point with band energies (14 atoms, 24 k-points, bands at 10 k-points): 36 s on 4 vCPUs (Intel Xeon)."]}}